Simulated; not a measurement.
{"formula": "Tl2Hg3Se4", "space_group": "C2/c", "property": "the gap and the moments in a hybrid functional", "method": {"name": "a hybrid functional, starting from the crystal as relaxed in r²SCAN+rVV10", "program": "dft", "settings": {"hybrid": "r2SCAN0"}, "run_in": "r²SCAN0", "as_run": ["The DFT code calculated the crystal as relaxed in r²SCAN+rVV10, with no atom moved, in r²SCAN0, which has 25% exact exchange at every range, with the rest of exchange and correlation from r²SCAN."], "in_general": "Bands and any moments are made self-consistent in the hybrid from the ground state's magnetic order, with atoms held and without spin–orbit coupling. The less a crystal screens, the more exact exchange it needs. In our tests against 125 nonmagnetic solids' measured gaps, HSE06 was mostly nearer where PBE0 gave under 5 eV, which averaged 0.5 too wide. PBE0 was nearer above. Beyond 6.5 eV both fell short. The DFT code gives the levels and the moments, and our own scripts find the band edges among them.", "caveats": ["Spin–orbit coupling, which is left out, may narrow this gap. In our tests on 202 insulators with thallium, pooled over methods from PBE and r²SCAN to hybrids and G₀W₀, it took 0.15 eV off the gap in the median, and up to 1.0."]}, "notes": ["The DFT code calculated the crystal as relaxed in r²SCAN+rVV10, with no atom moved, in r²SCAN0, which has 25% exact exchange at every range, with the rest of exchange and correlation from r²SCAN."], "structure": {"cell": {"a": 12.01, "b": 6.972, "c": 13.282, "beta": 116.2}, "sites": [["Tl", "8f", 0.1661, 0.0861, 0.0472], ["Hg", "4e", 0, 0.1349, 0.25], ["Hg", "8f", 0.0572, 0.3802, 0.6528], ["Se", "8f", 0.0987, 0.3597, 0.4325], ["Se", "8f", 0.1839, 0.1026, 0.7624]], "relaxed_in": "r²SCAN+rVV10", "starting_structure": "a measured one from the Crystallography Open Database"}, "values": {"band_gap_by_r²SCAN0_in_eV": 2.61}, "notes_on_the_results": {"notes": ["Band gap (r²SCAN0): 2.61 eV, indirect, from a point near k = (0.87, 0.32, −0.32) to Γ. The least direct gap is 2.76 eV, at Γ. Spin–orbit coupling, which is left out, may narrow this gap. In our tests on 202 insulators with thallium, pooled over methods from PBE and r²SCAN to hybrids and G₀W₀, it took 0.15 eV off the gap in the median, and up to 1.0. r²SCAN+rVV10's own gap is 1.35 eV, and its least direct gap is 1.42 eV. Here k is in the reciprocal axes of the conventional cell."]}, "run_times": {"this_calculation": ["r²SCAN0 single point with band energies (18 atoms, 32 k-points, bands at 5 k-points): 46 s on 32 vCPUs (AMD EPYC)."]}}